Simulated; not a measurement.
{"formula": "Cu2ZnSiS4", "space_group": "I-42m", "property": "point defect", "of": {"defect": "Zn on Cu's site"}, "method": {"name": "r²SCAN supercell at one k-point, searched from several starting structures in PBEsol, corrected for its size, and set against HSE06's band edges", "program": "VASP 6.6.1, with our DFT code for the band edges and the permittivity, and pydefect 0.10.1 for the correction"}, "notes": ["Charges from +1 to −3 were calculated, in a supercell of 48 atoms whose images lie 9.8 Å apart. There, at one mean-value k-point, away from Γ, VASP relaxed 18 defect structures with PBEsol, and then, with r²SCAN, the best at each charge that the defect held. A relaxation stops, often at its first step in the second functional, once it is predicted to gain under 4 meV more in the first or 8 meV in the second, and that gain is counted. One that runs out of steps may have up to 50 meV left. The size correction (after Kumagai and Oba) uses a static permittivity of 8.4 to 9.4 by axis.", "The remaining notes are on the crystal's structure and ground state.", "r²SCAN puts Cu's and Ag's filled d levels too high, so such a compound's gap is typically 0.6 to 1.1 eV too narrow, and can close."], "caution": "Some of these results are doubtful; see the notes after them.", "structure": {"cell": {"a": 5.225, "c": 10.486}, "sites": [["Cu", "4d", 0, 0.5, 0.25], ["Zn", "2a", 0, 0, 0], ["Si", "2b", 0, 0, 0.5], ["S", "8i", 0.2333, 0.2333, 0.3772]], "relaxed_in": "r²SCAN", "starting_structure": "a calculated one from the Alexandria database"}, "values": {"host_band_gap_eV": 2.54, "stable_charges": [1, 0], "further_charges_may_be_stable": true, "transition_levels": [{"charges": "+1/0", "above_valence_band_eV": null, "below_conduction_band_eV": null}], "formation_energy_with_fermi_level_at_valence_band_top_eV": {"+1": -0.45, "0": null}, "formation_energy_with_fermi_level_in_mid_gap_eV": 0.83, "growth_for_these_energies": {"favours_the_defect": "most", "chemical_potentials_from_elements_at_0_K_eV": {"Zn": -0.92, "Cu": -0.06}, "in_equilibrium_with": ["solid Cu₄Si from our own calculations", "solid SiS₂ from the Materials Project", "solid ZnS from the Materials Project"]}, "opposite_growth": {"chemical_potentials_from_elements_at_0_K_eV": {"Zn": -1.11, "Cu": 0.0}, "in_equilibrium_with": ["solid Cu₃SiS₄ from Alexandria"], "adds_to_formation_energy_eV": 0.25}}, "ground_state": {"method": "r²SCAN", "program": "our DFT code", "energy_above_hull_meV_per_atom": 0, "magnetic_order": "none"}, "notes_on_the_results": {"notes": ["Aligned by the mean electrostatic potential, HSE06's valence-band top lies 0.73 eV below r²SCAN's, and its conduction-band bottom 0.15 eV above r²SCAN's, whose gap is 1.67 eV with the supercell's settings. Unless it is said below, a deep level stays put while those edges move, so its depth changes by that edge's shift.", "The level (+1/0) isn't settled: at a charge of 0, the search for a trapped electron found only one that has at most a quarter of its orbital on any one atom, and whose depth this method can't give. Whatever that state's energy, the charges +1 and −1 cross 2.51 eV above the valence-band top and 0.03 eV below the conduction-band bottom, so the donor level is at least that deep.", "At a charge of +1, it has 4 S at 2.33 Å, where Cu had 4 S at 2.28 Å. At a charge of −1, it has 3 S at 2.35 to 2.38 Å, 1 Si at 2.40 Å and 1 Zn at 2.66 Å, where Cu had 4 S at 2.28 Å (of which 1 S is now 3.37 Å away), and lies 1.2 Å off the site.", "At a charge of −3 at least one starting structure didn't settle, or rearranged the whole cell, and is left out.", "These further numbers aren't settled. By r²SCAN's own states, at +1, 0, −1, −2 and −3, (+1/0) lies 0.29 eV inside the conduction band. At a charge of 0 the search for a trapped electron found one that is bound by 0.07 eV, but only 18% of it lies on its leading atom. The distortion that traps the electron costs 0.27 eV, so that its light would peak at 2.21 eV.", "Whether a charge more negative than 0 is stable isn't known, since that turns on an energy that this method can't give.", "These numbers aren't settled, and are only for information. With the Fermi level at the valence-band top, the formation energy came out at 2.06 eV or less at a charge of 0, 4.58 eV at −1, 7.85 eV at −2 and 10.74 eV at −3. A bound isn't a run's energy, but that of the next charge with a weakly bound carrier added.", "With the Fermi level less than 0.45 eV above the valence-band top its energy is below zero, so it would form until it had pushed the Fermi level back.", "Only the nearest neighbours are listed, so longer bonds may be left out. HSE06 often makes so wide a gap too narrow, by a few tenths of an eV or, in the widest, by over 2 eV, so levels may lie further from one edge or both than is given, and one just inside the true gap may be missed. The edges' error also passes into the formation energies of charged states, and of those with a shallow or localised carrier.", "Another form of this crystal is 4 meV per atom lower, so this one may be unstable to a distortion that this supercell can't hold."], "on_the_method": {"known_error": "This sort of defect wasn't checked systematically, but donors' levels deeper than 0.1 eV were 0.4 eV from measured ones on average, and anion vacancies' 0.6 eV; formation energies were 0.5 eV off for Schottky and Frenkel pairs, nearly all in halides, and a like calculation of neutral oxygen vacancies was 0.8 eV off."}}, "run_times": {"this_property": ["Our DFT code, r²SCAN single point (8 atoms, 75 k-points): 6 s on 4 vCPUs (AMD EPYC).", "Our DFT code, HSE06 single point with band energies (8 atoms, 75 k-points, bands at 3 k-points): 46 s on 16 vCPUs (AMD EPYC).", "Our DFT code, r²SCAN single point with band energies (8 atoms, 147 k-points, bands at 4 k-points): 6 s on 4 vCPUs (AMD EPYC).", "Our DFT code, r²SCAN DFPT Γ-point phonons, permittivity and Born charges with their ground state (8 atoms, 5×5×5 k-mesh, further k-points of its own for the field's response): 24 s on 16 vCPUs (AMD EPYC).", "pydefect, finite-size charge corrections, 27 runs: 2 to 3 s each on 4 vCPUs, summing to 57 s.", "Its runs, timed or not, include those on the perfect crystal, and any on an element, but not those behind its hull of competing phases."]}}